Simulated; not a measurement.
{"formula": "ScF3", "space_group": "P6/mmm", "property": "quasiparticle band gap", "method": {"name": "G₀W₀ from r²SCAN, without phonons or spin–orbit coupling", "program": "dft", "known_error": "In our tests on 11 crystals to which it gave over 7 eV, G₀W₀ from r²SCAN missed the measured band gap by 0.45 eV on average and by up to 0.9, and was too wide in all five oxides and too narrow in three of four fluorides."}, "notes": ["Excitons absorb light below this gap: in our calculations on halides by 0.1 eV in a network with a narrow gap, as in PbI₂, and by 0.5 to 2.3 eV where the gap is wide or the complexes are separate, as in NaCl, LiF and Cs₂TiBr₆.", "The DFT code gives the quasiparticle levels, and our own scripts extrapolate them in plane waves and k-points and interpolate them onto a denser mesh of k-points.", "The remaining notes are on the crystal's structure and ground state.", "A real form can lie above another if it is made at high pressure or temperature. DFT can also misrank two forms, as r²SCAN puts rutile above anatase, and hcp Co above bcc."], "caution": "Some of these results are doubtful; see the notes after them.", "structure": {"cell": {"a": 7.832, "c": 4.031}, "sites": [["Sc", "3f", 0.5, 0, 0], ["F", "3g", 0.5, 0, 0.5], ["F", "6l", 0.2141, 0.4282, 0]], "relaxed_in": "r²SCAN", "starting_structure": "a measured one from the Crystallography Open Database"}, "values": {"band_gap_eV": 11.68, "gap_type": "indirect", "valence_top_at": "L", "conduction_bottom_at": "Γ", "least_direct_gap_eV": 12.07, "least_direct_gap_at": "M", "numerical_error_eV": 0.1, "quasiparticle_weight_at_valence_top": 0.79, "quasiparticle_weight_at_conduction_bottom": 0.82, "gap_between_the_same_states_in_r²SCAN_eV": 6.99, "gap_between_the_same_states_with_bare_exchange_eV": 22.3}, "ground_state": {"method": "r²SCAN", "program": "dft", "energy_above_hull_meV_per_atom": 9, "band_gap_eV": 6.99, "magnetic_order": "none"}, "notes_on_the_results": {"notes": ["In r²SCAN the valence-band top is at A, where G₀W₀'s band is too near its own top to tell which is higher.", "On 45 k-points, with the screening and the empty bands cut off at 100 eV, G₀W₀'s gap is an unconverged 11.49 eV. Extrapolating the mesh, from 16 and 45 points, changes that by −0.02 eV. Extrapolating the basis, by runs with harder PAW files and cutoffs of up to 260 eV on a coarser mesh, and by a remainder that is fitted to higher cutoffs in small cells, changes it by +0.21 eV. The numerical error is about ±0.10 eV, mostly from the basis.", "Leaving out phonons usually makes so wide a gap wider than the real one, but G₀W₀ itself can fall short here, and the two errors then partly cancel: against measured gaps with the phonons' narrowing removed, G₀W₀ from r²SCAN was 0.3 eV too narrow in MgO and 0.9 in LiF.", "The remaining notes are on the crystal's structure and ground state.", "The crystal lies 9 meV per atom above another structure of this formula, a measured one (COD 4127282) in space group Pm-3m."]}, "run_times": {"this_property": ["G₀W₀@r²SCAN quasiparticle energies with their ground state, 6 runs (12 atoms): from 9 s (2 k-points, 534 bands, 100 eV screening cutoff) to 70 s (2 k-points, 2,087 bands, 260 eV screening cutoff) on 4 vCPUs (AMD EPYC), summing to 3.2 min.", "r²SCAN single point with band energies (12 atoms, 54 k-points, bands at 8 k-points): 7 s on 4 vCPUs (AMD EPYC).", "Together these used 13 vCPU-minutes."]}}